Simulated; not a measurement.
{"fragment": "Rh(CH2CHCH2)(CO)2", "formula": "RhC5H5O2", "covered_by": "Rh*, 32 in the cell, or 20.2 a nm²", "face": "MnP-type RhSi(011)", "about": "Part of a network of reactions for the thermal atomic layer deposition of RhSi on itself. The slab was cut from the crystal at rev-vdW-DF2's lattice (a = 5.570, b = 3.107, c = 6.393 Å), and is 7.0 Å thick, with its lowest 50% of atoms held and Si outermost. In rev-vdW-DF2 it had the lowest surface energy of 38 endings of 9 low-index faces that aren't polar, each in its smallest cell, at chemical potentials midway between those of the film's equilibria with its two neighbouring solids. In rev-vdW-DF2's tests of this slab with Cl, CO and an adatom, a finer k-mesh than the energies' moved an energy of adsorption by up to 0.02 eV (1.2%), and more held layers by 0.05 eV (3.8%), where the percentages are of those energies' mean size. The film is taken to be this form of the crystal, though it may grow in another, or be amorphous.", "method": "Plane-wave PAW DFT in our DFT code. rev-vdW-DF2 made the structures and vibrations, from starts that learned potentials proposed, and r²SCAN+rVV10, optB88-vdW and RPBE are single points on those structures. optB88-vdW is close kin to rev-vdW-DF2, so their agreement shows little. RPBE has no dispersion, so it binds large fragments too weakly, to the slab and to each other. A star marks what is adsorbed. Energies are electronic, with no zero-point energy unless they say so. PET-MAD ran with D3 dispersion. The slab is Rh48Si48, with its lowest 48 atoms held, in a cell of 1.58 nm² by 27.5 Å, with a dipole correction. Its k-mesh is 2×2 shifted for structures and 2×2 shifted for energies, which are extrapolated from a Gaussian smearing of 0.2 eV. Each energy had a search for lower electronic states. rev-vdW-DF2's also tested for a magnet, and the other methods have spin only where it found one. In a bond or a structure the slab's atoms are marked (s) and the layer's (l), and z is from the slab's highest atom under the layer alone. Atoms count as bonded within 1.22 times the sum of their covalent radii plus 0.1 Å, and hollows of different stacking aren't told apart. Wavenumbers are with the slab held still, so by the reduced mass the stretch of a bond to one of its atoms is too low, by up to about half where that atom is much the lighter. The layer is held still too, so the stretch of a heavy atom's bond to one of its light atoms can be several times too low. The layer serves as the surface. Its atoms stay near their places in the lowest arrangement found in which all touch the slab, and none of the slab's moves by over about 1.8 Å. Each energy is taken against that layer alone. Whatever the equation names is added to the whole layer. Whether such a layer would form, or last at a process's temperature, isn't tested here.", "the_layer_alone_in_rev-vdW-DF2": {"copies_by_their_bonds": {"Rh to 4 Rh and 2 Si": 8, "Rh to 1 Rh and 2 Si": 8, "Rh to 1 Si": 8, "Rh to 1 Rh and 1 Si": 8}, "contacts_of_bonding_length_between_copies": {"Rh–Rh": 96}, "it_rebuilds_the_face": "It moves atoms of the slab by up to about 0.8 Å."}, "known_errors": ["Against 9 binding energies of H, O and small molecules on Ru, Rh and Ir, derived from measurements, the mean absolute error was 0.33 eV (29% of the mean size) in rev-vdW-DF2, 0.49 (43%) in r²SCAN+rVV10, 0.33 (29%) in optB88-vdW and 0.29 (25%) in RPBE. In rev-vdW-DF2, all of them were too strong. RPBE's error is mostly that of NH₃ and two alkanes, which it binds too weakly or not at all. In rev-vdW-DF2, 7 differences between them of over 0.2 eV (0.61 on average) were 25% off, and 100% had the right sign. So rev-vdW-DF2 missed our pass mark (0.2 eV and 25%, with differences under 50% off and 85% right in sign). Trends between faces are barely tested. No measured case had a halogen, a precursor or a large ligand, or was on Mo or a compound.", "In all 26 whole reactions that were checked against tabulated enthalpies (of metal halides, carbonyls and RuO₄), all four methods put the way from the gaseous precursor to the film too far uphill, by a mean 1.6 to 1.9 eV a molecule (47% to 57% of the mean size). Their spread doesn't show this error, and how it's shared among the steps is unknown.", "That check is of clean faces. Among spectators only two values were checked, water's binding among O on Ru and CO's barrier to burning among O on Rh (with 0.44 of a layer, against the measured 0.5), and the mean absolute error was 0.18 eV (20% of the mean size) in rev-vdW-DF2, 0.33 (37%) in r²SCAN+rVV10, 0.18 (21%) in optB88-vdW and 0.27 (30%) in RPBE. These are too few for a pass.", "A lower arrangement may exist. A fragment that is no step's reactant has seldom had such a start.", "Of 161 random states and tops on covered faces, a search twice as long from another seed found one lower by over 0.1 eV for 29 (18%), by 1.12 eV at most, and only a higher one for 25. It found one for 1 of the 2 that had none.", "In 14 random cases with no spin in the narrower cells, VASP's r²SCAN+rVV10 gave the saddles' heights over their two ends within 0.008 eV of this program's on average (1.0% of their mean size), and 0.04 eV at worst."], "search": "The learned potential PET-MAD relaxed 112 starts, and then 96 changes to the lowest. The starts brought the free molecule down onto the layer, and as that could bond its centre to the surface, 72 more were docked. Another learned potential relaxed the lowest again, with more starts. DFT relaxed 5 of the proposed structures.", "reaction": "Rh(CH2CHCH2)(CO)2(g) → Rh(CH2CHCH2)(CO)2*", "its_energy_eV": {"covered": {"rev-vdW-DF2": -4.58, "r²SCAN+rVV10": -5.24, "optB88-vdW": -4.47, "RPBE": -2.48, "range": "2.76 eV, 66% of their mean size (0.77 eV without RPBE)", "signs": "agree"}, "clean": {"rev-vdW-DF2": -2.82, "r²SCAN+rVV10": -3.15, "optB88-vdW": -2.73, "RPBE": -1.04}}, "rise_from_the_clean_face_eV": {"rev-vdW-DF2": -1.76, "r²SCAN+rVV10": -2.09, "optB88-vdW": -1.74, "RPBE": -1.45, "range": "0.64 eV, 36% of their mean size (0.35 eV without RPBE)", "signs": "agree"}, "in_rev-vdW-DF2": {"bonded": "Rh to 4 Rh; C to 1 Rh (×2); C to 2 Rh; O to 1 Rh (×2)", "bonded_on_the_clean_face": "Rh to 4 Rh and 2 Si; C to 1 Si; C to 1 Rh (×2)", "bonds_to_the_slab_Å": {"Rh1–Rh(l)": [2.62, 2.63, 2.71, 2.83], "C2–Rh(l)": [2.04], "C10–Rh(l)": [2.05, 2.05], "O11–Rh(l)": [2.16], "C12–Rh(l)": [1.97], "O13–Rh(l)": [2.23]}, "own_bonds_Å": {"Rh1–C5": 2.29, "C2–C5": 1.46, "Rh1–C7": 2.16, "C5–C7": 1.41, "Rh1–C10": 2.08, "C10–O11": 1.25, "Rh1–C12": 2.01, "C12–O13": 1.22}, "bader_charge_e": -0.69, "bader_charges_e": {"Rh1": 0.32, "C2": -0.1, "C5": -0.07, "C7": -0.07, "C10": 0.51, "O11": -1.07, "C12": 0.68, "O13": -1.11}, "work_function_eV": {"the_layer_alone": 5.11, "with_it": 4.9}, "wavenumbers_cm-1": "82 98 111 120 140 158 186 201 232 278 328 342 354 392 400 423 435 462 504 514 666 770 906 928 947 956 974 1161 1211 1361 1365 1412 1475 1546 2947 3024 3031 3059 3121", "structure_Å": "Rh1 0.00 0.00 3.25; C2 -1.82 2.00 4.71; H3 -2.66 1.41 5.13; H4 -1.93 3.08 4.88; C5 -0.49 1.45 4.95; H6 0.34 2.16 4.93; C7 -0.25 0.14 5.39; H8 -1.09 -0.49 5.70; H9 0.71 -0.10 5.86; C10 2.04 0.35 3.42; O11 2.69 1.13 4.16; C12 -1.23 -1.59 3.22; O13 -1.29 -2.60 3.89; Rh(l) 0.46 -1.66 1.27; Rh(l) -1.94 1.68 2.70; Rh(l) -2.25 -0.80 1.73; Rh(l) 1.82 0.90 1.46; Rh(l) 2.76 -1.34 2.50; Rh(l) 3.67 2.31 2.64; Rh(l) -0.20 -3.96 2.49"}, "doubts": ["Some of these results are doubtful; see the notes after them."], "notes_on_the_results": {"doubts": ["In rev-vdW-DF2 1 of 5 starts of Rh(CH2CHCH2)(CO)2* didn't stay as they were. The lowest of those moved an atom of the surface by 1.6 Å, 0.20 eV above the given state.", "On PET-MAD 15 of 112 starts of Rh(CH2CHCH2)(CO)2* broke up, so it may split as it lands. Its state is only the lowest that stayed whole."]}, "run_times": ["a search for a fragment's layers with the learned potential PET-MAD (132 atoms): 3,037 s on 16 vCPUs (AMD EPYC).", "anneals by molecular dynamics, and relaxations with a learned potential, and not DFT (128 atoms): 124 s on one shared H100.", "relaxations with a learned potential, and not DFT, 2 runs (128 to 141 atoms): 2 to 62 s each on one shared H100.", "rev-vdW-DF2 relaxation of a slab in our DFT code, 10 runs (128 to 141 atoms): 249 to 1,646 s each on 16 vCPUs (AMD EPYC, Intel Xeon).", "rev-vdW-DF2 single point on a slab in our DFT code, with a search for lower electronic states, 5 runs (128 to 141 atoms): 83 to 1,641 s each on 16 vCPUs (AMD EPYC, Intel Xeon).", "a search for a fragment's poses with the learned potential PET-MAD (141 atoms): 2,339 s on 16 vCPUs (AMD EPYC).", "r²SCAN+rVV10 single point on a slab in our DFT code, with a search for lower electronic states, 2 runs (128 to 141 atoms): 228 to 444 s each on 16 vCPUs (AMD EPYC, Intel Xeon).", "optB88-vdW single point on a slab in our DFT code, with a search for lower electronic states, 2 runs (128 to 141 atoms): 60 to 196 s each on 16 vCPUs (AMD EPYC, Intel Xeon).", "RPBE single point on a slab in our DFT code, with a search for lower electronic states, 2 runs (128 to 141 atoms): 60 to 65 s each on 16 vCPUs (Intel Xeon).", "rev-vdW-DF2 force constants of an adsorbate by finite differences in our DFT code, 3 runs (141 atoms): 830 to 1,095 s each on 16 vCPUs (AMD EPYC, Intel Xeon)."]}